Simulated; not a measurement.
{"formula": "CaCdGe", "space_group": "P-62m", "property": "Bader charges", "method": {"name": "r²SCAN, with Bader's analysis of the density", "program": "our DFT code", "known_error": "In our tests on over 100 crystals, our DFT code's and VASP's mean charges of an element differed by 0.01 e in the median, and by about 0.3 e at most, in perchlorates, where our DFT code's match a calculation with all the electrons."}, "notes": ["Sites are numbered by element in the order of the structure's list, and are given only where an element's atoms differ by 0.05 e or more.", "A Bader charge is not an oxidation state: in a salt it's usually smaller, and in an alloy it also counts how the atoms share the space.", "Our own script averages the atoms' charges, and gives any maximum of the density on a bond between two like atoms of a non-metal or metalloid to those atoms.", "Electrons between the atoms, as in an electride, count as an atom's unless the density has a maximum there."], "values": {"mean_charges_e": {"Ca": 1.37, "Cd": -0.04, "Ge": -1.33}, "charges_of_unlike_sites_e": {"Ge1": -1.13, "Ge2": -1.43}, "mean_basin_volumes_Å3": {"Ca": 14.5, "Cd": 23.8, "Ge": 30.6}}, "structure": {"cell": {"a": 7.305, "c": 4.472}, "sites": [["Ca", "3f", 0.4189, 0, 0], ["Cd", "3g", 0.7454, 0, 0.5], ["Ge", "1a", 0, 0, 0], ["Ge", "2d", "1/3", "2/3", 0.5]], "relaxed_in": "r²SCAN", "starting_structure": "a calculated one from the Materials Project"}, "ground_state": {"method": "r²SCAN", "program": "our DFT code", "energy_above_hull_meV_per_atom": 0, "magnetic_order": "none"}, "run_times": {"this_property": ["Our DFT code, r²SCAN single point with Bader charges (9 atoms, 539 k-points): 26 s on 4 vCPUs (AMD EPYC)."]}}